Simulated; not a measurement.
{"material": "Pt₃Sn(111) on LaOCl(001) (matlockite structure)", "family": "metal films on oxides and halides", "design": {"metal": "Pt3Sn(111)", "substrate": "LaOCl(001)"}, "interface": "Pt₃Sn(111) on LaOCl(001) (matlockite structure)", "metal_structure": "L1₂", "model": "A clean film on a clean face, at 0 K. It is strained to a common cell with at least six of its atoms to a layer, and never to a smaller one or a multiple of that, even where the two lattices match, so it usually meets the face at many different sites. The work of adhesion is the work to part them, or twice the metal's surface energy if that is less. The contact angle follows from it by the Young–Dupré equation.", "method": "r²SCAN+rVV10 with PAW, in the DFT code. The learned potential PET-MAD searched for the face's reconstruction and the film's placing, and DFT relaxed the lowest that it found, with the ceramic's lower half held and the film's outer layers rigid. There is no dipole correction. Each material's crystal, the ceramic's surface energy and the metal's were calculated once beforehand, and aren't among this design's timed runs. The crystals are from the DFT code, and a surface energy whose method isn't given above is from the DFT code.", "check_against_measurements": {"summary": "The work of adhesion was compared with published wetting, mostly read at second hand (Harding 1970, Ogino 1973, Li 1992, Gladkikh 2015, and others). Nearly all is of liquid drops, whose works were divided by 0.78, the median ratio of the liquids' measured tensions to the calculated surface energies. On 46 pairs, changes were 0.73 J/m² off, against 0.84 for predicting none, but changes of substrate alone were no better than predicting none, and Fe, Co and Ni on silica came out about 1 J/m² too low. So the least change is supported only for a change of metal. A single contact angle, fitted to all pairs, does better, at 0.60. Pairs that reacted in the laboratory were left out, though some are allowed here, such as Ti on MgO. The angle was not scored, and the height and the barrier are unchecked. Three pairs that were found later, on Y₂O₃ and BaTiO₃, were missed by 0.4 to 0.6 J/m², and leave those figures nearly as they are. Only 16 of the listed crystals were compared, so the rest are unchecked, as are films of Sb, Bi and compounds.", "properties": {"work of adhesion": {"bar": "missed, with an error in a change of 0.73 J/m² where at most 0.45 was allowed, and 73% of signs right where 80% were needed", "least_change_taken_as_resolved": "0.8 J/m²"}}, "failed": {"a work of adhesion's change between two substrates": "an error in a change of 0.68 J/m², against a bar of 0.45 and 0.60 for predicting no change"}}, "warnings": ["The film is perfectly ordered, and none of its elements is let gather at a face. Its contact angle is only formal."], "work_of_adhesion_J_per_m2": 0.38, "work_to_part_J_per_m2": 0.38, "work_to_part_before_sides_relax_J_per_m2": 0.41, "work_to_part_by_PET_MAD_J_per_m2": 0.05, "given_back_as_sides_relax_J_per_m2": {"film": 0.02, "ceramic": 0.01}, "contact_angle_degrees": 141, "metal_surface_energy_J_per_m2": 1.71, "ceramic_surface_energy_mean_of_both_faces_J_per_m2": 0.38, "first_layer_above_highest_ceramic_atom_angstrom": 2.98, "first_layer_to_nearest_ceramic_atom": {"Pt–Cl": {"least_angstrom": 2.98, "mean_angstrom": 3.5, "film_atoms": 9, "film_atoms_near_the_least": 2, "near_means_within_angstrom": 0.35}, "Pt–La": {"least_angstrom": 4.39, "mean_angstrom": 4.69, "film_atoms": 9, "film_atoms_near_the_least": 6, "near_means_within_angstrom": 0.35}, "Pt–O": {"least_angstrom": 5.65, "mean_angstrom": 5.79, "film_atoms": 9, "film_atoms_near_the_least": 9, "near_means_within_angstrom": 0.35}, "Sn–Cl": {"least_angstrom": 3.28, "mean_angstrom": 3.41, "film_atoms": 3, "film_atoms_near_the_least": 3, "near_means_within_angstrom": 0.35}, "Sn–La": {"least_angstrom": 4.59, "mean_angstrom": 4.63, "film_atoms": 3, "film_atoms_near_the_least": 3, "near_means_within_angstrom": 0.35}, "Sn–O": {"least_angstrom": 5.53, "mean_angstrom": 5.58, "film_atoms": 3, "film_atoms_near_the_least": 3, "near_means_within_angstrom": 0.35}}, "in_the_top_angstrom_of_a_cell_of_the_bare_face": "1 Cl", "area_angstrom2": 84.1, "film_principal_strains": [0.0229, -0.0157], "angle_as_laid_between_film_shortest_in_plane_bond_and_face_shortest_repeat_degrees": 14.0, "k_mesh": [5, 2, 1], "electron_barrier_with_HSE06_edges_eV": 2.44, "ceramic_HSE06_gap_on_its_mesh_eV": 5.65, "barrier_range_over_the_middle_atoms_eV": 0.07, "barrier_definition": "The bulk's HSE06 conduction edge, lined up on the electrostatic potential at the slab's middle atoms, less the slab's r²SCAN+rVV10 Fermi level. The range is the span of those atoms' line-ups. That span is between single sites of a thin, relaxed slab, and isn't the mean's error. In 173 test designs the innermost atoms alone moved the mean by at most about 0.25 eV.", "crystals": ["LaOCl is indexed in P4/nmm, with a = 4.102 Å, c = 6.897 Å, as DFT relaxed it. It started from the Crystallography Open Database's entry 2101549, which PET-MAD relaxed first.", "Pt₃Sn is indexed in Pm-3m, with a = 4.010 Å, as DFT relaxed it. It started from the Crystallography Open Database's entry 1523555, which PET-MAD relaxed first."], "structure_relaxed_by_PET_MAD": {"cell_angstrom": [[4.102, 4.102, 0.0], [-8.203, 12.305, 0.0], [0.0, 0.0, 33.112]], "elements": ["Cl", "Cl", "Cl", "Cl", "Cl", "La", "La", "La", "La", "La", "O", "O", "O", "O", "O", "O", "O", "O", "O", "O", "La", "La", "La", "La", "La", "Cl", "Cl", "Cl", "Cl", "Cl", "Cl", "Cl", "Cl", "Cl", "Cl", "La", "La", "La", "La", "La", "O", "O", "O", "O", "O", "O", "O", "O", "O", "O", "La", "La", "La", "La", "La", "Cl", "Cl", "Cl", "Cl", "Cl", "Pt", "Pt", "Pt", "Pt", "Pt", "Pt", "Pt", "Pt", "Pt", "Sn", "Sn", "Sn", "Pt", "Pt", "Pt", "Pt", "Pt", "Pt", "Pt", "Pt", "Pt", "Sn", "Sn", "Sn", "Pt", "Pt", "Pt", "Pt", "Pt", "Pt", "Pt", "Pt", "Pt", "Sn", "Sn", "Sn", "Pt", "Pt", "Pt", "Pt", "Pt", "Pt", "Pt", "Pt", "Pt", "Sn", "Sn", "Sn"], "positions_angstrom": [[-2.052, 8.202, 5.5], [-2.052, 12.303, 5.5], [-6.153, 12.303, 5.5], [2.05, 4.1, 5.5], [-2.052, 4.1, 5.5], [-4.103, 10.253, 6.896], [-4.103, 14.354, 6.896], [-0.002, 2.05, 6.896], [-0.002, 6.151, 6.896], [-0.002, 10.253, 6.896], [-4.103, 8.202, 8.108], [-4.103, 12.303, 8.108], [4.1, 4.1, 8.108], [-0.002, 4.1, 8.108], [-0.002, 8.202, 8.108], [-2.052, 10.253, 8.108], [-6.154, 10.253, 8.108], [2.049, 2.05, 8.108], [2.049, 6.151, 8.108], [-2.052, 6.151, 8.108], [-2.052, 8.202, 9.319], [-2.052, 12.303, 9.319], [-6.154, 12.303, 9.319], [2.049, 4.1, 9.319], [-2.052, 4.1, 9.319], [-4.102, 10.254, 10.651], [-4.102, 14.355, 10.651], [0.0, 2.051, 10.651], [0.0, 6.152, 10.651], [-4.102, 6.152, 10.651], [-2.046, 8.207, 12.494], [-2.048, 12.315, 12.498], [-6.144, 12.31, 12.5], [2.055, 4.107, 12.502], [-2.042, 4.101, 12.498], [-4.092, 10.266, 13.846], [-4.086, 14.365, 13.857], [0.01, 2.06, 13.858], [0.009, 6.155, 13.848], [0.009, 10.256, 13.845], [-4.09, 8.213, 15.058], [-4.084, 12.314, 15.074], [4.118, 4.113, 15.063], [0.013, 4.113, 15.081], [0.011, 8.204, 15.062], [-2.038, 10.263, 15.054], [-6.13, 10.265, 15.078], [2.066, 2.06, 15.064], [2.057, 6.156, 15.075], [-2.038, 6.154, 15.056], [-2.048, 8.208, 16.27], [-2.03, 12.31, 16.28], [-6.135, 12.323, 16.286], [2.07, 4.112, 16.284], [-2.045, 4.11, 16.285], [-4.024, 10.242, 17.685], [-4.105, 14.383, 17.623], [-0.0, 2.035, 17.621], [-0.049, 6.189, 17.709], [0.031, 10.258, 17.594], [-8.472, 18.802, 20.67], [-3.006, 17.345, 20.724], [-9.832, 24.309, 20.73], [-7.137, 23.423, 20.713], [-5.772, 17.929, 20.726], [-12.598, 24.779, 20.735], [-6.268, 20.713, 20.728], [-4.987, 15.221, 20.739], [-7.593, 26.202, 20.679], [-9.061, 21.465, 20.558], [-3.626, 20.049, 20.55], [-10.466, 26.934, 20.554], [-7.542, 21.873, 23.009], [-6.178, 16.408, 23.024], [-8.923, 27.304, 22.999], [-10.24, 22.618, 22.993], [-4.764, 21.263, 23.0], [-3.425, 15.76, 23.006], [-9.609, 19.885, 22.993], [-4.154, 18.535, 22.99], [-11.016, 25.346, 23.023], [-8.218, 24.645, 22.928], [-6.873, 19.171, 22.928], [-5.522, 13.682, 22.953], [-6.665, 25.134, 25.297], [-5.298, 19.665, 25.297], [-12.134, 26.501, 25.297], [-8.033, 20.348, 25.297], [-2.564, 18.981, 25.297], [-9.4, 25.817, 25.297], [-8.716, 23.083, 25.297], [-7.349, 17.614, 25.297], [-10.083, 28.552, 25.297], [-5.982, 22.399, 25.297], [-4.614, 16.931, 25.297], [-11.45, 23.766, 25.297], [-8.488, 18.754, 27.612], [-3.02, 17.386, 27.612], [-9.855, 24.222, 27.612], [-7.121, 23.539, 27.612], [-5.754, 18.07, 27.612], [-12.59, 24.906, 27.612], [-6.438, 20.804, 27.612], [-5.07, 15.336, 27.612], [-7.805, 26.273, 27.612], [-9.172, 21.488, 27.612], [-3.703, 20.121, 27.612], [-10.539, 26.956, 27.612]]}, "structure_relaxed_by_DFT": {"cell_angstrom": [[4.102, 4.102, 0.0], [-8.203, 12.305, 0.0], [0.0, 0.0, 33.112]], "elements": ["Cl", "Cl", "Cl", "Cl", "Cl", "La", "La", "La", "La", "La", "O", "O", "O", "O", "O", "O", "O", "O", "O", "O", "La", "La", "La", "La", "La", "Cl", "Cl", "Cl", "Cl", "Cl", "Cl", "Cl", "Cl", "Cl", "Cl", "La", "La", "La", "La", "La", "O", "O", "O", "O", "O", "O", "O", "O", "O", "O", "La", "La", "La", "La", "La", "Cl", "Cl", "Cl", "Cl", "Cl", "Pt", "Pt", "Pt", "Pt", "Pt", "Pt", "Pt", "Pt", "Pt", "Sn", "Sn", "Sn", "Pt", "Pt", "Pt", "Pt", "Pt", "Pt", "Pt", "Pt", "Pt", "Sn", "Sn", "Sn", "Pt", "Pt", "Pt", "Pt", "Pt", "Pt", "Pt", "Pt", "Pt", "Sn", "Sn", "Sn", "Pt", "Pt", "Pt", "Pt", "Pt", "Pt", "Pt", "Pt", "Pt", "Sn", "Sn", "Sn"], "positions_angstrom": [[-2.052, 8.202, 5.5], [-2.052, 12.303, 5.5], [-6.153, 12.303, 5.5], [2.05, 4.1, 5.5], [-2.052, 4.1, 5.5], [-4.103, 10.253, 6.896], [-4.103, 14.354, 6.896], [-0.002, 2.05, 6.896], [-0.002, 6.151, 6.896], [-0.002, 10.253, 6.896], [-4.103, 8.202, 8.108], [-4.103, 12.303, 8.108], [4.1, 4.1, 8.108], [-0.002, 4.1, 8.108], [-0.002, 8.202, 8.108], [-2.052, 10.253, 8.108], [-6.154, 10.253, 8.108], [2.049, 2.05, 8.108], [2.049, 6.151, 8.108], [-2.052, 6.151, 8.108], [-2.052, 8.202, 9.319], [-2.052, 12.303, 9.319], [-6.154, 12.303, 9.319], [2.049, 4.1, 9.319], [-2.052, 4.1, 9.319], [-4.102, 10.254, 10.651], [-4.102, 14.355, 10.651], [0.0, 2.051, 10.651], [0.0, 6.152, 10.651], [-4.102, 6.152, 10.651], [-2.055, 8.198, 12.468], [-2.049, 12.306, 12.466], [-6.148, 12.308, 12.467], [2.048, 4.104, 12.47], [-2.053, 4.095, 12.468], [-4.101, 10.255, 13.792], [-4.091, 14.359, 13.797], [-0.002, 2.057, 13.8], [-0.007, 6.144, 13.795], [-0.006, 10.244, 13.797], [-4.107, 8.199, 15.01], [-4.094, 12.309, 15.01], [4.107, 4.11, 14.997], [-0.005, 4.102, 15.022], [-0.009, 8.185, 15.006], [-2.056, 10.251, 15.002], [-6.138, 10.259, 15.011], [2.057, 2.058, 15.003], [2.039, 6.149, 15.021], [-2.06, 6.14, 15.005], [-2.061, 8.193, 16.21], [-2.049, 12.302, 16.224], [-6.144, 12.315, 16.219], [2.059, 4.101, 16.213], [-2.062, 4.095, 16.237], [-4.059, 10.273, 17.588], [-4.066, 14.395, 17.522], [0.001, 2.038, 17.535], [-0.081, 6.152, 17.615], [-0.017, 10.204, 17.513], [-8.479, 18.784, 20.575], [-2.992, 17.35, 20.624], [-9.817, 24.296, 20.626], [-7.117, 23.485, 20.638], [-5.768, 17.986, 20.641], [-12.587, 24.835, 20.65], [-6.332, 20.741, 20.614], [-5.024, 15.263, 20.643], [-7.642, 26.237, 20.594], [-9.068, 21.501, 20.522], [-3.662, 20.062, 20.533], [-10.485, 26.941, 20.528], [-7.521, 21.897, 22.94], [-6.161, 16.431, 22.941], [-8.907, 27.326, 22.916], [-10.251, 22.612, 22.912], [-4.77, 21.261, 22.907], [-3.435, 15.758, 22.922], [-9.588, 19.875, 22.907], [-4.138, 18.512, 22.927], [-11.0, 25.328, 22.946], [-8.219, 24.655, 22.845], [-6.866, 19.184, 22.838], [-5.515, 13.692, 22.862], [-6.654, 25.126, 25.212], [-5.287, 19.657, 25.212], [-12.123, 26.493, 25.212], [-8.021, 20.341, 25.212], [-2.553, 18.973, 25.212], [-9.388, 25.809, 25.212], [-8.705, 23.075, 25.212], [-7.338, 17.606, 25.212], [-10.072, 28.544, 25.212], [-5.97, 22.391, 25.212], [-4.603, 16.923, 25.212], [-11.439, 23.759, 25.212], [-8.477, 18.746, 27.527], [-3.008, 17.378, 27.527], [-9.844, 24.214, 27.527], [-7.11, 23.531, 27.527], [-5.743, 18.062, 27.527], [-12.579, 24.898, 27.527], [-6.426, 20.796, 27.527], [-5.059, 15.328, 27.527], [-7.794, 26.265, 27.527], [-9.161, 21.48, 27.527], [-3.692, 20.113, 27.527], [-10.528, 26.949, 27.527]]}, "run_times": ["search of a film's placings with PET-MAD (108 atoms): 82 s on 16 vCPUs (AMD EPYC).", "r²SCAN+rVV10 relaxation of a slab, 5 runs (48 to 108 atoms): 36 to 430 s each on 16 vCPUs (AMD EPYC, Intel Xeon).", "r²SCAN+rVV10 relaxation of a joined cell (108 atoms): 1,184 s on 16 vCPUs (Intel Xeon).", "r²SCAN+rVV10 relaxation of a bare slab, 2 runs (60 atoms): 134 to 274 s each on 16 vCPUs (AMD EPYC, Intel Xeon).", "r²SCAN+rVV10 relaxation of a bare film in the DFT code, 2 runs (48 atoms): 277 to 283 s each on 16 vCPUs (Intel Xeon).", "r²SCAN+rVV10 single point of a crystal (6 atoms): 5 s on 16 vCPUs (AMD EPYC).", "HSE06 single point of a crystal (6 atoms): 10 s on 16 vCPUs (AMD EPYC).", "r²SCAN+rVV10 single point of a joined cell (108 atoms): 136 s on 16 vCPUs (AMD EPYC)."]}